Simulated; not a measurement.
{"formula": "TlInCl2", "space_group": "P4mm", "property": "relaxed structure and formation energy", "method": {"name": "r²SCAN+rVV10", "program": "our DFT code", "known_error": "On layered crystals in our tests, it missed measured formation enthalpies by 0.08 eV per atom and volumes by 1.9% on average. Its competing phases and elements may have used any of our builds. Put on one zero, their energies agreed within 0.13 meV per atom in nine of ten, but about one magnetic run in fifty ended in another state."}, "notes": ["The values with spin–orbit coupling rest on a further run, with no atom moved. All the others leave it out. In our tests on six compounds, our DFT code and VASP differed by 0.01 eV per atom on average in the coupling's effect on the formation energy.", "The hull is built from a list of measured and predicted phases of these elements, in the same method. Most of those were relaxed by a learned potential and then loosely by DFT, which in a few left the potential's cell as it was.", "Without spin–orbit coupling, which lowers free atoms of Tl, Pb, Bi and Po, the cohesive energy is too high.", "A label such as Cl1 counts that element's sites, in the structure's order.", "The formation energy is relative to hcp Tl, fcc In and Cl₂ molecules.", "Without spin–orbit coupling, the gap in r²SCAN+rVV10 of a halide of Tl or Pb is typically about 10% too narrow.", "With spin–orbit coupling a gap in r²SCAN+rVV10 is usually too narrow, so it needn't be nearer the real one than the gap without."], "caution": "Some of these results are doubtful; see the notes after them.", "structure": {"cell": {"a": 4.242, "c": 6.58}, "sites": [["Tl", "1a", 0, 0, 0], ["In", "1b", 0.5, 0.5, 0.4384], ["Cl", "1a", 0, 0, 0.5377], ["Cl", "1b", 0.5, 0.5, 0.854]], "relaxed_in": "r²SCAN+rVV10", "before_relaxation": {"source": "a calculated one from the Alexandria database", "space_group": "P4mm", "cell": {"a": 4.538, "c": 6.597}, "sites": [["Tl", "1a", 0, 0, 0], ["In", "1b", 0.5, 0.5, 0.4931], ["Cl", "1a", 0, 0, 0.5279], ["Cl", "1b", 0.5, 0.5, 0.935]]}}, "values": {"formation_energy_eV_per_atom": -1.084, "energy_above_hull_meV_per_atom": 47, "cohesive_energy_eV_per_atom": 2.99, "band_gap_eV": 2.39, "gap_is_direct": true, "least_direct_gap_eV": 2.39, "density_g_per_cm3": 5.47, "volume_Å3_per_atom": 29.6, "magnetic_order": "none", "formation_energy_with_spin_orbit_eV_per_atom": -1.037, "band_gap_with_spin_orbit_eV": 2.14, "least_direct_gap_with_spin_orbit_eV": 2.14, "dimensions_of_bonding": 2, "is_polar": true, "nearest_neighbours_Å": {"In–Cl": 2.73, "Tl–Cl": 3.04}, "neighbours": {"Tl": "6 Cl (1 at 3.04, 4 at 3.15 and 1 at 3.54 Å)", "In": "5 Cl (1 at 2.73 and 4 at 3.07 Å)", "Cl1": "2 Tl at 3.04 and 3.54 Å and 4 In at 3.07 Å", "Cl2": "1 In at 2.73 Å and 4 Tl at 3.15 Å"}, "lowest_mixture_of_other_formulas": [{"formula": "Tl3InCl6", "space_group": "P4_2/m", "share_of_atoms": 0.833, "formation_energy_eV_per_atom": -1.358, "structure_is_by_analogy": true}, {"formula": "In", "share_of_atoms": 0.167}], "energy_above_that_mixture_meV_per_atom": 47}, "notes_on_the_results": {"notes": ["DFT reaches this structure both by itself and after a learned potential has taken the relaxation's first steps. No distortion of lower symmetry was looked for, except any that an order of spins or orbitals brings, so the crystal may be unstable against one.", "The crystal's relaxation moved far from the starting structure.", "Through its 6 Cl, Tl shares edges with 4 Tl and 4 In, and corners with 6 Tl (Tl–Cl–Tl 144 to 180°) and 4 In. Through its 5 Cl, In shares edges with 4 Tl and 4 In, and corners with 4 Tl and 4 In (In–Cl–In 155°).", "The strongest bonds, judged by their lengths, form layers, and the shortest contact between those is Tl–Cl at 3.54 Å.", "Another structure of this formula, one from Alexandria in space group Amm2, lies 21 meV per atom below the crystal. That structure has a formation energy of −1.105 eV per atom and 28.9 Å³ per atom, and is listed with 4 atoms in its primitive cell. On its own mesh of k-points, that structure's gap is 1.8 eV in r²SCAN+rVV10.", "No moments survive from a start with parallel spins.", "The band gap is direct, at a point near k = (0.39, 0.01, 0.5). Here k is in the reciprocal axes of the conventional cell."]}, "run_times": {"relaxation_and_ground_state": ["The learned potential PET-MAD, first guess at the structure, which DFT may not use (4 atoms): 14 s on 4 vCPUs (AMD EPYC).", "Our DFT code, r²SCAN+rVV10 single point, 3 runs (4 atoms): from 6 s (75 k-points) to 16 s (64 k-points, spin-polarised) on 4 vCPUs (Intel Xeon), summing to 37 s.", "Our DFT code, r²SCAN+rVV10 relaxation, 4 runs (4 atoms): from 8 s (75 k-points, 4 steps) to 16 s (384 k-points, 5 steps) on 4 vCPUs (Intel Xeon), summing to 46 s.", "Our DFT code, r²SCAN+rVV10 single point with band energies, 4 runs (4 atoms, 72 k-points): from 7 s (bands at 27 k-points) to 10 s (bands at 79 k-points) on 4 vCPUs (Intel Xeon), summing to 33 s.", "Our DFT code, r²SCAN+rVV10+SOC single point with band energies (4 atoms, 75 k-points, bands at 12 k-points): 11 s on 4 vCPUs (Intel Xeon).", "Our DFT code, r²SCAN+rVV10+SOC single point with band energies (4 atoms, 75 k-points, with a search for the band edges over many further k-points): 4 s on 16 vCPUs (Intel Xeon).", "Together these used 10 vCPU-minutes."]}}